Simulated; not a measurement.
{"formula": "PrP", "space_group": "Fm-3m", "property": "Seebeck coefficient against doping and temperature", "of": {"carriers": "electrons"}, "method": {"name": "Boltzmann equation at a constant relaxation time, on r²SCAN's bands with spin–orbit coupling and without rVV10", "program": "VASP 6.6.1 and BoltzTraP2 26.3.1", "known_error": "In our tests on six undoped semimetals at 300 K, it had the wrong sign in four, and missed the measured coefficients by 9 to 177 μV/K. In later tests with our DFT code on ScAs and WSi₂, whose bands overlap by over 1 eV, it had the right signs, and missed their small coefficients by up to 7 μV/K. Our only test on a doped crystal whose bands overlap by over 0.1 eV in r²SCAN was Cu₃SbSe₄, which is really a semiconductor, and there it missed measured coefficients by up to 340 μV/K."}, "notes": ["The bands are VASP's, with its own PAW files, since our DFT code can't give spin–orbit coupling with the PAW files that we made to hold 4f in the core. So their gap without the coupling can differ from the ground state's.", "BoltzTraP2 interpolated the bands from 478 k-points that symmetry leaves distinct, and misses further points near the edges by about 1 meV.", "Each mass is that of one parabolic band with as many electrons and the same conductivity or Seebeck coefficient. Those are of the electrons alone, and count the undoped crystal's own among them.", "While one sign of carrier conducts, the coefficient depends on how the relaxation time changes with energy, and not on its length. The second set of values has scattering in proportion to the density of states, which in doped crystals missed measurements by more, nearly always falling short, and sometimes had the wrong sign. Among undoped semimetals it had the measured sign in CoSi, NbP, NbAs, TaAs and ScAs, but on r²SCAN's bands not in Fe₂VAl.", "Doping only moves the Fermi level in the static crystal's bands, which is crude at 10²¹ per cm³. Phonon drag and polarons are left out, and whether the crystal can be so doped or so heated isn't calculated.", "The remaining notes are on the crystal's structure and ground state.", "Pr is calculated as trivalent, with its 4f electrons held in the core, so their moment and levels are left out. Its PAW file is pslibrary's, regenerated with an added f projector that was set by agreement with VASP."], "caution": "Some of these results are doubtful; see the notes after them.", "structure": {"cell": {"a": 5.943}, "sites": [["Pr", "4a", 0, 0, 0], ["P", "4b", 0.5, 0.5, 0.5]], "relaxed_in": "r²SCAN+rVV10", "starting_structure": "a measured one from the Crystallography Open Database"}, "values": {"net_doping_per_cm3": [1e+18, 1e+19, 1e+20, 1e+21], "seebeck_coefficient_microvolt_per_K": {"300 K": [-4, -5, -8, -18], "600 K": [-8, -9, -15, -35], "900 K": [-9, -10, -18, -49]}, "seebeck_coefficient_with_scattering_by_density_of_states_microvolt_per_K": {"300 K": [-6, -6, -8, -6], "600 K": [-13, -13, -16, -14], "900 K": [-19, -20, -22, -21]}, "conductivity_over_relaxation_time_1e18_per_ohm_m_s": {"300 K": [53, 53, 55, 100], "600 K": [56, 56, 57, 100], "900 K": [60, 61, 62, 100]}, "undoped_seebeck_coefficient_microvolt_per_K": {"300 K": -4, "600 K": -8, "900 K": -9}, "undoped_seebeck_coefficient_with_scattering_by_density_of_states_microvolt_per_K": {"300 K": -6, "600 K": -13, "900 K": -19}, "undoped_conductivity_over_relaxation_time_1e18_per_ohm_m_s": {"300 K": 53, "600 K": 56, "900 K": 60}, "undoped_carriers_of_each_sign_per_cm3": {"300 K": 2e+20, "600 K": 2.2e+20, "900 K": 2.6e+20}, "fermi_level_above_the_conduction_band_bottom_eV": {"300 K": [0.28, 0.29, 0.32, 0.61], "600 K": [0.29, 0.29, 0.32, 0.6], "900 K": [0.29, 0.29, 0.32, 0.59]}, "conductivity_mass_in_electron_masses": {"300 K": [0.17, 0.17, 0.18, 0.28], "600 K": [0.18, 0.18, 0.19, 0.28], "900 K": [0.2, 0.2, 0.21, 0.28]}, "seebeck_mass_in_electron_masses": {"300 K": [0.42, 0.42, 0.44, 0.62], "600 K": [0.44, 0.44, 0.46, 0.62], "900 K": [0.47, 0.47, 0.49, 0.63]}, "highest_power_factor_over_relaxation_time_1e10_W_per_m_K2_s": {"300 K": 3.4, "600 K": 12, "900 K": 24}, "doping_at_that_power_factor_per_cm3": {"300 K": 1e+21, "600 K": 1e+21, "900 K": 1e+21}, "seebeck_coefficient_at_that_power_factor_microvolt_per_K": {"300 K": -18, "600 K": -35, "900 K": -49}, "overlap_of_these_bands_eV": 0.56}, "ground_state": {"method": "r²SCAN+rVV10", "program": "our DFT code", "energy_above_hull_meV_per_atom": 0, "magnetic_order_without_4f_moments": "none"}, "notes_on_the_results": {"notes": ["The undoped crystal's own electrons and holes change the coefficient by 10 μV/K or more up to 10²⁰ per cm³ at 300 K, up to 10²⁰ at 600 K and up to 10²⁰ at 900 K, and the second set's often at heavier doping and lower temperature too. Those values hang on the overlap, and on giving electrons and holes the same relaxation time. r²SCAN can close a real gap. In our DFT code and without spin–orbit coupling, HSE06 gives these bands no gap.", "The bands have an overlap of 0.56 eV, against an overlap of 0.54 eV without spin–orbit coupling. A narrow gap or an overlap can change much with the method, and these results with it. The 4f electrons of Pr are held in the core. That leaves out their moments, which would scatter the carriers, and their levels, which may lie in the gap and trap them.", "Within 0.3 eV of their bottom, the conduction bands have minima at X (3 valleys). Valleys with a barrier of under 15 meV between them count as one.", "If the real crystal has a gap, even HSE06 may leave it too narrow or closed, since the structure was relaxed without one, which can move the bonds that set it.", "The undoped values hang on the overlap, and the coefficient above all on the assumption that electrons and holes have the same relaxation time.", "The highest power factor is sought among the dopings of 10¹⁷ to 10²¹ per cm³ that give the coefficient the carriers' own sign, and leave the Fermi level within 0.5 eV of the overlap. At 300, 600 and 900 K it is still rising at one of those limits. At 300, 600 and 900 K its coefficient is under 100 μV/K in size, so the carriers' own conduction of heat would leave a poor thermoelectric."]}, "run_times": {"this_property": ["VASP, r²SCAN single point, 2 runs (2 atoms): 10 s (5×5×5 k-mesh, light settings) and 22 s (13×13×13 k-mesh) on 4 vCPUs.", "VASP, r²SCAN single point with band energies (2 atoms, 1,024 k-points, bands at 261 k-points): 52 s on 4 vCPUs (Intel Xeon).", "VASP, r²SCAN+SOC single point with band energies, 4 runs (2 atoms, 1,024 k-points): from 1.9 min (bands at 35 k-points) to 9.5 min (bands at 242 k-points) on 4 vCPUs (AMD EPYC), summing to 21 min.", "BoltzTraP2, band interpolation and Boltzmann transport (2 atoms, 4 bands, 478 irreducible k-points): 33 s on 4 vCPUs (AMD EPYC).", "BoltzTraP2, band interpolation and search for valleys (2 atoms, 4 bands, 478 irreducible k-points): 31 s on 4 vCPUs (AMD EPYC).", "Together these used 95 vCPU-minutes."]}}